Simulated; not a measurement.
{"formula": "Ca2MgPtO6", "space_group": "C2/m", "property": "orbital make-up of the electronic states", "method": {"name": "r²SCAN, with Löwdin's projections of the states", "program": "our DFT code", "known_error": "In our tests on 61 crystals, our DFT code and VASP agreed within 0.05 eV on a centre and 1 point on a share nine times in ten, but another choice of orbitals often changes a share by 10 to 60% of itself, and typically moves a centre by 0.1 eV, or by 0.3 for an early metal's d and 0.7 for a metal's p."}, "notes": ["Our DFT code projects the states on free atoms' orbitals, made orthogonal by Löwdin's method, and our own script averages over energy, so counts and shares are approximate.", "A shell's centre is the mean energy of the middle 80% of its filled states, over all its element's atoms, and its marks are the means around their 10% and 90% points. Its count includes its share of the bonds, so a formally empty shell has one too.", "What a shell has below the lowest energy that is counted, as in the 2s bands of N, O and F, is left out, so its count can be short.", "Energies are from the Fermi level, and states are counted down to −12 eV. A shell may have gaps between its marks, so its centre is a mean and needn't be a level. Weight in a distant band can pull a mark far out, and the centre too.", "Densities of states are of both spins, and are converged to about 5%, except beside narrow peaks and in dips. Those at the Fermi level are averaged over about 0.1 eV, so beside a steep edge they take in its tail.", "The rest of the states lies in shells that aren't named, such as most elements' outer s, or in no orbital, as between the atoms. Most metals' empty p shells aren't projected on, so their neighbours' counts and shares take in part of that weight.", "The empty d shell of Ca is projected on for the shares, and not for the counts.", "The d shell of Ca is wide enough to take in part of the neighbours' states, so its weight at the Fermi level can be too high.", "These states are calculated without spin–orbit coupling, which would split Pt 5d.", "The remaining notes are on the crystal's structure and ground state.", "Without a U, r²SCAN can turn an insulating oxide or halide with moments into a metal.", "The magnetic orders were compared without spin–orbit coupling, which is strong on Pt, and can change which is lowest.", "r²SCAN can give a metal moments that are too large, or that the real one lacks, and can choose the wrong order."], "caution": "The crystal's structure or ground state is in some doubt; see the notes after the results.", "values": {"filled_shells": {"Pt 5d": {"electrons_per_atom": 7.1, "centre_eV": -5.29, "lower_mark_eV": -6.7, "upper_mark_eV": -0.6}, "O 2p": {"electrons_per_atom": 5.1, "centre_eV": -2.59, "lower_mark_eV": -6.0, "upper_mark_eV": -0.8}}, "states_at_the_fermi_level_per_eV_per_atom": 0.33, "mean_states_per_eV_per_atom_in_ranges_from_the_fermi_level": {"−1.5 to 0 eV": 0.73, "−0.3 to 0 eV": 0.45, "0 to 0.3 eV": 0.32, "0 to 1.5 eV": 0.13}, "shares_at_the_fermi_level_percent": {"O 2p": 61, "Pt 5d": 33, "Ca 3d": 3, "the rest": 4}, "states_at_the_fermi_level_per_eV_per_atom_of_its_element": {"Ca 3d": 0.05, "Pt 5d": 1.08, "O 2p": 0.34}}, "structure": {"cell": {"a": 9.417, "b": 5.463, "c": 5.516, "beta": 125.28}, "sites": [["Ca", "4i", 0.2494, 0, 0.7326], ["Mg", "2a", 0, 0, 0], ["Pt", "2d", 0, 0.5, 0.5], ["O", "4i", 0.258, 0, 0.1605], ["O", "8j", 0.0541, 0.2531, 0.3113]], "relaxed_in": "r²SCAN", "starting_structure": "a calculated one from the Alexandria database"}, "ground_state": {"method": "r²SCAN", "program": "our DFT code", "energy_above_hull_meV_per_atom": 73, "magnetic_order": "ferromagnetic"}, "notes_on_the_results": {"notes": ["Within 1.5 eV of the Fermi level the density of states, per eV and atom and averaged over about 0.1 eV, is highest (1.14) at −1.45 eV. It stays above half of that from −2.63 to −0.63 eV, which reaches beyond those 1.5 eV. Within 1.5 eV of the Fermi level it is lowest (0.000) at the upper end of that range.", "The remaining notes are on the crystal's structure and ground state.", "The crystal's relaxation began in space group R-3 with 10 atoms in the primitive cell, and didn't keep that symmetry.", "By the formula's charges, its Pt has four 5d electrons, and in an octahedron spin–orbit coupling usually leaves such an ion with no moment (J = 0). So the real crystal may well have no moments on Pt, and no order of them. In our tests K₂OsBr₆ and Ba₂YIrO₆ kept their moments even with the coupling, though both are really non-magnetic (Warzanowski et al., doi:10.1103/PhysRevB.108.125120, 2023; and Hammerath et al., arXiv:1707.06027, 2017).", "Spin–orbit coupling takes the ground state's largest spin moment from 0.58 to 0.36 μB."]}, "run_times": {"this_property": ["Our DFT code, r²SCAN single point with density of states, 2 runs (20 atoms, 256 k-points, 1,568-point k-mesh for the density of states, spin-polarised): 1.9 to 2.0 min each on 16 vCPUs (AMD EPYC).", "Of these, the runs added for the analysis of the shells (methods run: r²SCAN) used 31 vCPU-minutes.", "Of these, the runs added for the analysis of the Fermi level (methods run: r²SCAN) used 31 vCPU-minutes.", "A calculation may also rest on runs that weren't added for it."]}}